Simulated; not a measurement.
{"formula": "Mg2AgAuAs2", "space_group": "Pm", "property": "orbital make-up of the electronic states", "method": {"name": "r²SCAN, with Löwdin's projections of the states", "program": "our DFT code", "known_error": "In our tests on 61 crystals, our DFT code and VASP agreed within 0.05 eV on a centre and 1 point on a share nine times in ten, but another choice of orbitals often changes a share by 10 to 60% of itself, and typically moves a centre by 0.1 eV, or by 0.3 for an early metal's d and 0.7 for a metal's p."}, "notes": ["Our DFT code projects the states on free atoms' orbitals, made orthogonal by Löwdin's method, and our own script averages over energy, so counts and shares are approximate.", "A shell's centre is the mean energy of the middle 80% of its filled states, over all its element's atoms, and its marks are the means around their 10% and 90% points. Its count includes its share of the bonds, so a formally empty shell has one too.", "Energies are from the Fermi level, and states are counted down to −12 eV, or −17 for As 4s and As 4p. A shell may have gaps between its marks, so its centre is a mean and needn't be a level. Weight in a distant band can pull a mark far out, and the centre too.", "Densities of states are of both spins, and are converged to about 5%, except beside narrow peaks and in dips. Those at the Fermi level are averaged over about 0.1 eV, so beside a steep edge they take in its tail.", "The rest of the states lies in shells that aren't named, such as most elements' outer s, or in no orbital, as between the atoms. Most metals' empty p shells aren't projected on, so their neighbours' counts and shares take in part of that weight.", "These states are calculated without spin–orbit coupling, which would split Au 5d."], "caution": "The crystal's structure or ground state is in some doubt; see the notes after the results.", "structure": {"cell": {"a": 7.615, "b": 4.412, "c": 14.589, "beta": 100.21}, "sites": [["Mg", "1a", 0, 0, 0], ["Mg", "1a", 0.2472, 0, 0.7512], ["Mg", "1a", 0.4955, 0, 0.4989], ["Mg", "1a", 0.7488, 0, 0.2509], ["Mg", "1b", 0.0053, 0.5, 0.5034], ["Mg", "1b", 0.2516, 0.5, 0.253], ["Mg", "1b", 0.5012, 0.5, 0.9991], ["Mg", "1b", 0.7549, 0.5, 0.7521], ["Ag", "1a", 0.063, 0, 0.1888], ["Ag", "1a", 0.5629, 0, 0.6884], ["Ag", "1a", 0.8134, 0, 0.4396], ["Ag", "1b", 0.5621, 0.5, 0.188], ["Au", "1a", 0.3134, 0, 0.9386], ["Au", "1b", 0.0646, 0.5, 0.6895], ["Au", "1b", 0.3129, 0.5, 0.439], ["Au", "1b", 0.8142, 0.5, 0.9387], ["As", "1a", 0.123, 0, 0.376], ["As", "1a", 0.3755, 0, 0.1275], ["As", "1a", 0.6256, 0, 0.8752], ["As", "1a", 0.8737, 0, 0.6261], ["As", "1b", 0.127, 0.5, 0.8769], ["As", "1b", 0.3795, 0.5, 0.6278], ["As", "1b", 0.6291, 0.5, 0.3764], ["As", "1b", 0.8765, 0.5, 0.1278]], "relaxed_in": "r²SCAN", "starting_structure": "a calculated one from the Open Quantum Materials Database"}, "values": {"filled_shells": {"Ag 4d": {"electrons_per_atom": 9.8, "centre_eV": -6.21, "lower_mark_eV": -6.9, "upper_mark_eV": -5.0}, "Au 5d": {"electrons_per_atom": 9.6, "centre_eV": -5.92, "lower_mark_eV": -6.8, "upper_mark_eV": -4.3}, "As 4s": {"electrons_per_atom": 1.8, "centre_eV": -11.62, "lower_mark_eV": -12.5, "upper_mark_eV": -5.7}, "As 4p": {"electrons_per_atom": 4.4, "centre_eV": -3.73, "lower_mark_eV": -6.9, "upper_mark_eV": -1.3}}, "states_at_the_fermi_level_per_eV_per_atom": 0.051, "mean_states_per_eV_per_atom_in_ranges_from_the_fermi_level": {"−1.5 to 0 eV": 0.16, "−0.3 to 0 eV": 0.053, "0 to 0.3 eV": 0.097, "0 to 1.5 eV": 0.32}, "shares_at_the_fermi_level_percent": {"As 4p": 52, "As 4s": 6, "Au 5d": 6, "Ag 4d": 5, "the rest": 32}, "states_at_the_fermi_level_per_eV_per_atom_of_its_element": {"Ag 4d": 0.014, "Au 5d": 0.017, "As 4s": 0.009, "As 4p": 0.08}}, "ground_state": {"method": "r²SCAN", "program": "our DFT code", "energy_above_hull_meV_per_atom": 126, "magnetic_order": "none"}, "notes_on_the_results": {"notes": ["Within 1.5 eV of the Fermi level the density of states, per eV and atom and averaged over about 0.1 eV, is highest (0.53) at +1.15 eV. Within 1.5 eV of the Fermi level it is lowest (0.039) at −0.05 eV.", "The remaining notes are on the crystal's structure and ground state.", "The ground state's bands, in r²SCAN, touch or overlap only slightly, and that functional can close a real gap."]}, "run_times": {"this_property": ["Our DFT code, r²SCAN single point with density of states (24 atoms, 120 k-points, 675-point k-mesh for the density of states): 6.2 min on 16 vCPUs (Intel Xeon)."]}}